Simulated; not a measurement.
{"formula": "C16H24CaN6O10S4", "space_group": "P-1", "property": "relaxed structure and formation energy", "method": {"name": "r²SCAN+rVV10", "program": "dft", "known_error": "On molecular and organic crystals with hydrogen in our tests, none with a Hubbard U, it put 14 formation energies 0.1 eV per atom below their measured enthalpies, and made volumes 5% too small, on average. Its competing phases and elements may have used any of our builds. Put on one zero, their energies agreed within 0.13 meV per atom in nine of ten, but about one magnetic run in fifty ended in another state."}, "notes": ["The hull is built from a list of measured and predicted phases of these elements, in the same method. Most of those were relaxed by a learned potential and then loosely by DFT, which in a few left the potential's cell as it was.", "The formation energy leaves out zero-point energy, which matters with so much hydrogen, and in our tests those of compounds rich in N–H bonds lay 0.06 to 0.19 eV per atom below their measured enthalpies.", "The cohesive energy is relative to free atoms, and not to free molecules.", "An organic compound can lie far above the hull and still keep, since its bonds change only over high barriers.", "The groups are judged by their atoms' distances, and leave out bonds to metals.", "A label such as C1 counts that element's sites, in the structure's order.", "The formation energy is relative to fcc Ca, graphite, O₂ molecules, N₂ molecules, H₂ molecules and orthorhombic S₈.", "Our list of phases has no other structure of this formula, so none was compared.", "In a crystal of molecules, the gap in r²SCAN+rVV10 was typically 35 to 45% narrower than by G₀W₀ in our tests."], "values": {"formation_energy_eV_per_atom": -0.495, "energy_above_hull_meV_per_atom": 191, "cohesive_energy_eV_per_atom": 4.61, "band_gap_eV": 2.83, "gap_is_direct": true, "least_direct_gap_eV": 2.83, "density_g_per_cm3": 1.69, "volume_Å3_per_atom": 10.12, "magnetic_order": "none", "covalent_groups_of_non_metals_per_formula_unit": {"C8H8N3O3S2": 2, "H2O": 4}, "dimensions_of_bonding": 0, "is_polar": false, "nearest_neighbours_Å": {"O–H": 0.97, "N–H": 1.01, "C–H": 1.08, "C–N": 1.29, "C–C": 1.39, "O–S": 1.46, "C–S": 1.7, "Ca–O": 2.3}, "neighbours": {"Ca": "6 O (2 at 2.30, 2 at 2.31 and 2 at 2.34 Å) [CaO₆ octahedron, angles 82 to 98°]", "C1, C2, C3 and C4": "1 H at 1.08 Å and 2 C at 1.39 to 1.40 Å (C–C–C 120 to 121°)", "C5": "2 C at 1.39 and 1.41 Å (121° apart) and 1 S at 1.77 Å", "C6": "3 C (1 at 1.40, 1 at 1.41 and 1 at 1.46 Å)", "C7": "1 H at 1.09 Å, 1 N at 1.29 Å and 1 C at 1.46 Å (N–C–C 120°)", "C8": "2 N at 1.33 and 1.35 Å (118° apart) and 1 S at 1.70 Å", "O1 and O4": "2 H at 0.97 to 0.98 Å (107 to 112° apart) and 1 Ca at 2.30 to 2.31 Å", "O2": "1 S at 1.47 Å and 1 Ca at 2.34 Å", "O3 and O5": "1 S at 1.46 to 1.47 Å", "N1": "1 C at 1.29 Å and 1 N at 1.35 Å (C–N–N 116°)", "N2": "2 H at 1.01 Å (120° apart) and 1 C at 1.33 Å", "N3": "1 H at 1.03 Å, 1 C at 1.35 Å and 1 N at 1.35 Å (C–N–N 120°)", "H1, H3, H4, H5 and H9": "1 C at 1.08 to 1.09 Å", "H2": "1 O at 0.97 Å, facing 1 O at 1.86 Å (O–H···O 150°)", "H6": "1 O at 0.98 Å, facing 1 S at 2.23 Å (O–H···S 157°)", "H7": "1 O at 0.97 Å, facing 1 S at 2.25 Å (O–H···S 163°)", "H8": "1 N at 1.01 Å, facing 1 O at 2.36 Å (N–H···O 130°)", "H10": "1 O at 0.98 Å, facing 1 O at 1.71 Å (O–H···O 167°)", "H11": "1 N at 1.01 Å, facing 1 O at 2.01 Å (N–H···O 151°)", "H12": "1 N at 1.03 Å, facing 1 S at 2.41 Å (N–H···S 172°)", "S1": "3 O (1 at 1.46 and 2 at 1.47 Å) and 1 C at 1.77 Å", "S2": "1 C at 1.70 Å"}, "lowest_mixture_of_other_formulas": [{"formula": "(NH4)2SO4", "space_group": "Pna2_1", "share_of_atoms": 0.43, "formation_energy_eV_per_atom": -0.92, "structure_is_from": "the Materials Project"}, {"formula": "C", "share_of_atoms": 0.246}, {"formula": "(NH4)2S", "space_group": "Fm-3m", "share_of_atoms": 0.18, "formation_energy_eV_per_atom": -0.377, "structure_is_from": "OQMD"}, {"formula": "CaCO3", "space_group": "Pnma", "share_of_atoms": 0.082, "formation_energy_eV_per_atom": -2.484, "structure_is_from": "the Materials Project"}, {"formula": "(NH4)2S5", "space_group": "P2_1/c", "share_of_atoms": 0.061, "formation_energy_eV_per_atom": -0.3, "structure_is_from": "the Materials Project"}], "energy_above_that_mixture_meV_per_atom": 191}, "structure": {"cell": {"a": 6.662, "b": 9.652, "c": 10.758, "alpha": 64.03, "beta": 86.61, "gamma": 83.13}, "sites": [["Ca", "1a", 0, 0, 0], ["C", "2i", 0.0468, 0.3665, 0.4234], ["C", "2i", 0.0913, 0.2451, 0.5529], ["C", "2i", 0.0907, 0.3439, 0.3056], ["C", "2i", 0.1774, 0.1023, 0.5638], ["C", "2i", 0.1789, 0.2014, 0.3162], ["C", "2i", 0.2227, 0.0765, 0.4463], ["C", "2i", 0.3112, 0.9246, 0.4612], ["C", "2i", 0.432, 0.547, 0.7098], ["O", "2i", 0.0992, 0.7363, 0.0985], ["O", "2i", 0.1348, 0.0565, 0.1665], ["O", "2i", 0.1638, 0.3343, 0.0474], ["O", "2i", 0.3024, 0.0638, 0.8854], ["O", "2i", 0.4589, 0.1545, 0.1568], ["N", "2i", 0.3365, 0.8116, 0.5822], ["N", "2i", 0.3847, 0.5652, 0.8236], ["N", "2i", 0.4174, 0.6738, 0.5874], ["H", "2i", -0.0242, 0.4781, 0.4128], ["H", "2i", 0.04, 0.6796, 0.0565], ["H", "2i", 0.0579, 0.2603, 0.6464], ["H", "2i", 0.0555, 0.4359, 0.2042], ["H", "2i", 0.2108, 0.0078, 0.6646], ["H", "2i", 0.2226, 0.6792, 0.1488], ["H", "2i", 0.3571, 0.1636, 0.8482], ["H", "2i", 0.3446, 0.6739, 0.8146], ["H", "2i", 0.3539, 0.9088, 0.3684], ["H", "2i", 0.4064, 0.9898, 0.8732], ["H", "2i", 0.3574, 0.4718, 0.9128], ["H", "2i", 0.4532, 0.6582, 0.4998], ["S", "2i", 0.239, 0.1857, 0.1597], ["S", "2i", 0.4844, 0.6276, 0.2884]], "relaxed_in": "r²SCAN+rVV10", "before_relaxation": {"source": "a measured one from the Crystallography Open Database", "space_group": "P-1", "cell": {"a": 6.912, "b": 9.638, "c": 10.948, "alpha": 64.37, "beta": 87.71, "gamma": 83.22}, "sites": [["Ca", "1a", 0, 0, 0], ["C", "2i", 0.0592, 0.3668, 0.4128], ["C", "2i", 0.0998, 0.2453, 0.542], ["C", "2i", 0.1039, 0.3407, 0.2991], ["C", "2i", 0.1807, 0.102, 0.5545], ["C", "2i", 0.1848, 0.1971, 0.3118], ["C", "2i", 0.2269, 0.0739, 0.4407], ["C", "2i", 0.3137, 0.9179, 0.4586], ["C", "2i", 0.4278, 0.5419, 0.7074], ["O", "2i", 0.1194, 0.7408, 0.0851], ["O", "2i", 0.1451, 0.0503, 0.1662], ["O", "2i", 0.176, 0.3251, 0.0486], ["O", "2i", 0.2857, 0.0634, 0.8822], ["O", "2i", 0.4554, 0.1437, 0.1624], ["N", "2i", 0.3339, 0.8076, 0.5789], ["N", "2i", 0.3802, 0.5645, 0.8157], ["N", "2i", 0.4136, 0.667, 0.586], ["H", "2i", 0.0031, 0.4635, 0.4034], ["H", "2i", 0.0528, 0.6878, 0.0611], ["H", "2i", 0.0721, 0.2615, 0.619], ["H", "2i", 0.0791, 0.4211, 0.2133], ["H", "2i", 0.2054, 0.0219, 0.6406], ["H", "2i", 0.2093, 0.6806, 0.1394], ["H", "2i", 0.3364, 0.1474, 0.8401], ["H", "2i", 0.342, 0.6565, 0.8071], ["H", "2i", 0.3529, 0.9001, 0.3838], ["H", "2i", 0.3592, 0.9914, 0.873], ["H", "2i", 0.3874, 0.4877, 0.8947], ["H", "2i", 0.4541, 0.6587, 0.5139], ["S", "2i", 0.2458, 0.1781, 0.1597], ["S", "2i", 0.486, 0.6333, 0.2867]]}}, "measured": ["Measured at 298 K: a = 6.912 Å, b = 9.638 Å, c = 10.948 Å, α = 64.37°, β = 87.71° and γ = 83.22° (Acta Crystallographica E, 2009; COD 2223388). The relaxed volume is 5.4% smaller. In the measured cell, the relaxed fractional coordinates put every atom but H within 0.20 Å of its measured place, and every H within 0.33 Å. A measured place of H is often rough, above all where it was found with X-rays, which hardly see H and put it too near the atom that it is bonded to."], "notes_on_the_results": {"notes": ["DFT reaches this structure both by itself and after a learned potential has taken the relaxation's first steps. No distortion of lower symmetry was looked for, except any that an order of spins or orbitals brings, so the crystal may be unstable against one.", "Its volume ends 5% smaller than in the measured structure from which it began. The calculation leaves out thermal and zero-point expansion.", "Through its 6 O, Ca shares corners with 2 S. Through its 3 O, S1 shares a corner with 1 Ca. That count leaves out C and N.", "The strongest bonds, judged by their lengths, form separate CaC₁₆O₁₀N₆H₂₄S₄ groups, and the shortest contact between those is O–H at 1.71 Å. Between atoms other than H it is O–O at 2.67 Å.", "No moments survive from a start with parallel spins.", "The band gap is direct, at a point near k = (0.08, 0.31, 0.42). The valence bands are as high at a point near k = (−0.04, 0.18, 0.01), to within 0.01 eV. Here k is in the reciprocal axes of the conventional cell."]}, "run_times": {"relaxation_and_ground_state": ["The learned potential PET-MAD, first guess at the structure, which DFT may not use (61 atoms): 92 s on 4 vCPUs (AMD EPYC).", "r²SCAN+rVV10 single point, 2 runs (61 atoms, 18 k-points, spin-polarised): 15 to 27 s each on 16 vCPUs.", "r²SCAN+rVV10 relaxation, 5 runs (61 atoms): from 14 s (24 k-points, 2 steps) to 44 s (24 k-points, 12 steps) on 16 vCPUs (AMD EPYC), summing to 2.3 min.", "r²SCAN+rVV10 single point with band energies, 2 runs (61 atoms, 24 k-points): 17 s (bands at 31 k-points) and 19 s (bands at 80 k-points) on 16 vCPUs (AMD EPYC).", "Together these used 64 vCPU-minutes."]}}